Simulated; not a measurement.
{"formula": "Bi6SbO12", "space_group": "R-3", "property": "optical response and colour of a metal", "method": {"name": "r²SCAN", "program": "dft", "known_error": "In our tests on 21 metals, its reflectance near 633 nm missed the measured one by 4 percentage points in the median, but by 19 to 28 in copper, TiN and AuAl₂, and in an earlier test by 38 in VN."}, "notes": ["The spectrum is that of independent particles, without local fields or spin–orbit coupling. The free electrons' damping isn't calculated, but taken as 0.1 eV. The transitions between bands are smeared by 0.1 eV, and their lifetimes, which would smooth peaks and dips, are left out.", "A reflectance is a flat surface's at normal incidence, and the colour is that of its mirror reflection in daylight. They and ε are means over polarisations. The film is free-standing and has that mean ε, and the sunlight is AM1.5G. The sphere is far smaller than the wavelength, and a value for a range is a mean over photon energy.", "The lowest plasmon is taken as the first energy at which ε₁ rises through zero with an ε₂ under 2, or under 5 if that zero is sharp. The strongest peak of energy loss can lie far higher."], "structure": {"cell": {"a": 10.328, "c": 9.416}, "sites": [["Bi", "18f", 0.0469, 0.2425, 0.66], ["Sb", "3a", 0, 0, 0], ["O", "18f", 0.0388, 0.2046, 0.3882], ["O", "18f", 0.045, 0.1802, 0.8843]], "relaxed_in": "r²SCAN", "starting_structure": "a calculated one from the Alexandria database"}, "values": {"unscreened_plasma_energy_of_free_electrons_eV": 1.32, "least_unscreened_plasma_energy_over_polarisations_eV": 1.17, "polarisation_of_plasmon_and_onset": "along c", "lowest_plasmon_eV": 0.71, "interband_onset_eV": null, "width_of_clear_window_above_plasmon_eV": 0.48, "reflectance_percent": {"450 nm": 19, "550 nm": 17, "633 nm": 15, "650 nm": 15}, "permittivity_at_633_nm": {"ε1": 5.2, "ε2": 0.61}, "interband_ε2": {"0.5 eV": 4.4, "0.75 eV": 2.1, "1 eV": 0.55, "1.25 eV": 1.5, "1.5 eV": 1.1, "2 eV": 0.56, "3 eV": 0.55, "5 eV": 6.7}, "colour_CIELAB": {"L*": 48, "a*": 1, "b*": -5, "C*": 5}, "sunlight_absorbed_by_an_opaque_piece_percent": 83, "daylight_through_a_10_nm_film_percent": 88, "width_of_hyperbolic_range_eV": 0.0, "absorption_of_a_small_sphere_in_water_um2_per_um3": {"400 to 700 nm": 1.6, "700 to 1350 nm": 2.4}, "mean_interband_ε2_from_800_to_2500_nm": 1.7}, "ground_state": {"method": "r²SCAN", "program": "dft", "energy_above_hull_meV_per_atom": 56, "magnetic_order": "none"}, "notes_on_the_results": {"notes": ["The free electrons' plasma energy is 1.32 eV (1.2 across c and 1.6 along c). The plasmon is given for light polarised along c, where the crystal conducts best. With the transitions between bands, the lowest plasmon lies at 0.71 eV, where that polarisation's ε₁ rises through zero and ε₂, with the free electrons' part, is 1.3. By axis, the lowest plasmons are: 0.82 eV across c and 0.71 eV along c.", "Up to 8 eV, the mean ε₂ of the transitions between bands has local peaks of 1.7 at 1.3 eV and 7.3 at 6.5 eV. For light polarised along c, the ε₂ of the transitions between bands is already over 1 at 0.3 eV, the lowest energy that is looked at, so no onset is given. But it falls under 1 higher up. Counting only energies below 5 eV, it stays there longest from 1.59 eV, and that stretch ends at 3.64 eV. It stays under 1 from the plasmon up to 1.19 eV, which is a clear window of 0.48 eV.", "Between 0.5 and 5 eV, a small sphere of it in water absorbs with its most prominent peak at 0.75 eV, where its cross-section for each volume is 13 μm² per μm³ and ε is −1.3 + 3.2i for the polarisation that absorbs most. By 5 eV that cross-section has risen further, to 27. The sphere's plasmon needs ε₁ near −3.5 and a small ε₂.", "From 0.72 eV to 0.81 eV, ε₁ is negative for one polarisation and positive for another. But to count as hyperbolic it has to be larger in size than ε₂ in both, and no such range is 0.05 eV wide. Within that stretch it comes nearest at 0.76 eV, where ε is −1.2 + 2.8i across c and 0.86 + 0.94i along c.", "The remaining notes are on the crystal's structure and ground state.", "The ground state's Fermi level lies about 0.1 eV below a gap of about 3.0 eV, with 1 hole between them for every 19 atoms."]}, "run_times": {"this_property": ["r²SCAN single point with independent-particle optics (19 atoms, 250 k-points, 177 bands, k·p interpolation between the k-points): 38 s on 16 vCPUs (AMD EPYC)."]}}